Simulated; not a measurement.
{"formula": "Ta2MnRh9", "space_group": "P4/mmm", "property": "relaxed structure and formation energy", "method": {"name": "r²SCAN", "program": "dft", "known_error": "On magnetic metals in our tests, it missed measured formation enthalpies by 0.08 eV per atom and volumes by 2% on average. Its competing phases and elements may have used any of our builds. Put on one zero, their energies agreed within 0.13 meV per atom in nine of ten, but about one magnetic run in fifty ended in another state."}, "notes": ["A learned potential took the relaxation's first steps, and DFT finished it. No distortion of lower symmetry was looked for, except any that an order of spins or orbitals brings, so the crystal may be unstable against one.", "The values with spin–orbit coupling rest on a further run, with no atom moved and the spins started along c. All the others leave it out.", "The hull is built from a list of measured and predicted phases of these elements, in the same method. Most of those were relaxed by a learned potential and then loosely by DFT, which in a few left the potential's cell as it was.", "In our tests the cohesive energies of 22 transition metals missed by 0.4 eV per atom on average, and a compound carries its elements' errors in proportion.", "The states at the Fermi level are averaged over about 0.1 eV.", "A label such as Rh1 counts that element's sites, in the structure's order.", "The formation energy is relative to bcc Ta, antiferromagnetic δ-Mn (lower in r²SCAN than its usual form) and fcc Rh.", "Our list of phases has no other structure of this formula, so none was compared.", "r²SCAN can give a metal moments that are too large, or that the real one lacks, and can choose the wrong order."], "caution": "Some of these results are doubtful; see the notes after them.", "values": {"formation_energy_eV_per_atom": -0.504, "energy_above_hull_meV_per_atom": 4, "cohesive_energy_eV_per_atom": 6.18, "band_gap_eV": 0.0, "states_at_fermi_level_per_eV_per_atom": 0.71, "unenhanced_sommerfeld_coefficient_mJ_per_K2_per_mol_of_atoms": 1.68, "density_g_per_cm3": 13.06, "volume_Å3_per_atom": 14.23, "magnetic_order": "ferromagnetic", "kind_of_order_is_decided_in_this_method": false, "net_moment_μB_per_formula_unit": 3.29, "formation_energy_with_spin_orbit_eV_per_atom": -0.503, "band_gap_with_spin_orbit_eV": 0.0, "states_at_fermi_level_with_spin_orbit_per_eV_per_atom": 0.7, "dimensions_of_bonding": 3, "is_polar": false, "nearest_neighbours_Å": {"Ta–Rh": 2.69, "Mn–Rh": 2.71, "Rh–Rh": 2.71}, "neighbours": {"Ta": "12 Rh (4 at 2.69, 4 at 2.72 and 4 at 2.75 Å) [cuboctahedron]", "Mn": "12 Rh (8 at 2.71 and 4 at 2.72 Å) [cuboctahedron]", "Rh1": "8 Rh at 2.71 Å and 4 Mn at 2.72 Å [cuboctahedron]", "Rh2": "8 Rh at 2.72 Å and 4 Ta at 2.75 Å [cuboctahedron]", "Rh3": "8 Rh at 2.72 Å and 4 Ta at 2.72 Å [cuboctahedron]", "Rh4": "2 Ta at 2.69 Å, 2 Mn at 2.71 Å and 8 Rh (2 at 2.71 and 6 at 2.72 Å) [cuboctahedron]"}, "shortest_distances_of_other_pairs_Å": {"Ta–Mn": 3.79, "Ta–Ta": 3.85, "Mn–Mn": 3.85}, "lowest_mixture_of_other_formulas": [{"formula": "TaRh3", "space_group": "Pm-3m", "share_of_atoms": 0.667, "formation_energy_eV_per_atom": -0.649, "structure_is_from": "the Materials Project"}, {"formula": "MnRh7", "space_group": "Fm-3m", "share_of_atoms": 0.222, "formation_energy_eV_per_atom": -0.129, "structure_is_by_analogy": true}, {"formula": "MnRh", "space_group": "Pm-3m", "share_of_atoms": 0.111, "formation_energy_eV_per_atom": -0.42, "structure_is_from": "the Materials Project"}], "energy_above_that_mixture_meV_per_atom": 4}, "structure": {"cell": {"a": 3.851, "c": 11.512}, "sites": [["Ta", "2g", 0, 0, 0.3293], ["Mn", "1a", 0, 0, 0], ["Rh", "1c", 0.5, 0.5, 0], ["Rh", "2e", 0, 0.5, 0.5], ["Rh", "2h", 0.5, 0.5, 0.3332], ["Rh", "4i", 0, 0.5, 0.1661]], "relaxed_in": "r²SCAN", "before_relaxation": {"source": "a calculated one from the Alexandria database", "space_group": "P4/mmm", "cell": {"a": 3.88, "c": 11.601}, "sites": [["Ta", "2g", 0, 0, 0.3293], ["Mn", "1a", 0, 0, 0], ["Rh", "1c", 0.5, 0.5, 0], ["Rh", "2e", 0, 0.5, 0.5], ["Rh", "2h", 0.5, 0.5, 0.3324], ["Rh", "4i", 0, 0.5, 0.1646]]}}, "notes_on_the_results": {"notes": ["The magnetic order is undecided, since the lowest states are too close to rank with confidence."]}, "run_times": {"relaxation_and_ground_state": ["The learned potential PET-OMat, first guess at the structure, which DFT may not use (12 atoms): 10 s on 4 vCPUs (AMD EPYC).", "r²SCAN single point, 2 runs (12 atoms, spin-polarised): 12 s (50 k-points) and 20 s (256 k-points, light settings) on 4 vCPUs (AMD EPYC).", "r²SCAN single point, 9 runs (spin-polarised): from 15 s (24 atoms, 128 k-points, light settings) to 88 s (48 atoms, 64 k-points, light settings) on 16 vCPUs (AMD EPYC), summing to 4.3 min.", "r²SCAN relaxation, 3 runs (12 atoms, spin-polarised): from 18 s (256 k-points, 6 steps) to 28 s (648 k-points, 5 steps) on 16 vCPUs (AMD EPYC), summing to 65 s.", "r²SCAN single point with band energies (12 atoms, 648 k-points, bands at 126 k-points, spin-polarised): 25 s on 16 vCPUs (AMD EPYC).", "r²SCAN single point with density of states (12 atoms, 128 k-points, 1,024-point k-mesh for the density of states, spin-polarised): 17 s on 16 vCPUs (AMD EPYC).", "r²SCAN+SOC single point with density of states (12 atoms, 128 k-points, 1,024-point k-mesh for the density of states): 75 s on 16 vCPUs (Intel Xeon).", "Together these used 2.0 vCPU-hours."]}}